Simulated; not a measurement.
{"material": "amorphous GaNdO₃ on 4H-SiC", "family": "amorphous insulators on GaN and silicon carbide", "design": {"channel": "4H-SiC", "host": "Nd", "guest": "Ga", "share": 0.5, "nitrogen": 0}, "what": "one periodic stack of amorphous GaNdO₃ and 4H-SiC(0001), with two interfaces", "formula": "Ga20Nd20C120H24O72Si120", "method": "Quenched from the melt with the learned potential PET-MAD, and partly relaxed in r²SCAN (our DFT code) with the channel's inner planes held. The barriers use this stack's line-up, HSE06 edges for the channel, and dielectric-dependent PBE0 edges for the vibrating glass. The channel is two mirrored halves, whose backs are capped with hydrogen and face each other across a gap.", "check_against_measurements": {"summary": "Barriers for holes were compared with 18 photoemission values from three groups, mostly of simple oxides on GaN. A change of insulator within one group's values was 0.63 eV off, against 1.03 eV for predicting no change, but among the metal oxides alone it was hardly better than predicting no change. Barriers for electrons failed the same check (1.6 eV off, no better than no change), and oxynitrides, the interface's own dipole and the other properties are unchecked.", "properties": {"barrier for holes": {"bar": "missed, with an error in a change of 0.63 eV, where 0.5 was allowed and predicting no change gives 1.03", "least_change_taken_as_resolved": "0.65 eV"}}, "failed": {"barrier for electrons": "an error in a change of 1.63 eV, against a bar of 0.50 and 1.60 for predicting no change"}}, "known_limit": "Against 12 measured cases on GaN and SiC, ten of this method's conduction edges were within about 0.8 eV, as often high as low. MgO's was about 3 eV too low, and that of an oxide of Al and Ti 1.5 eV too high. So a change in the barrier for electrons between insulators was no better than predicting none. Where our DFT code holds a lanthanide's 4f shell in the core, it uses pslibrary's PAW files with an added f projector. That projector was set by agreement with VASP, so a repeat in VASP isn't wholly independent.", "caveats": ["The learned potential treated Nd as La. DFT has Nd with its 4f shell in the core, so the edges leave out any 4f levels.", "By our own rule, a cell is partly crystallised if its cations' strongest Bragg peak is over half a perfect crystal's. Glassy ones have 0.15 to 0.4 of it, and some lie between.", "The hybrid's gaps of these glasses can miss those of real films by about 2 eV either way. Silica's is 9.9 eV against a measured 8.9 (Afanas'ev and Stesmans, 2000), and MgO's barriers on GaN are 2.3 eV for holes and 0.1 for electrons, against a measured 1.2 and 2.8 (Supardan and colleagues, 2019)."], "quench_ps": 13.8, "partly_crystallised": false, "strongest_bragg_peak_of_the_cations": 0.189, "barriers_ev": {"electrons": 0.137, "holes": 1.889}, "r2scan_gap_at_one_k_point_ev": 2.496, "largest_force_left_ev_angstrom": 0.139, "structure_from_learned_potential": {"lattice_angstrom": [[9.228, 5.328, 0.0], [-9.228, 5.328, 0.0], [0.0, 0.0, 46.293]], "sites_fractional": [["Si", 0.9981, 0.5011, 0.5906], ["Si", 0.165, 0.8329, 0.5925], ["Si", 0.9965, 0.0004, 0.5939], ["Si", 0.1647, 0.3314, 0.5913], ["Si", 0.3316, 0.6674, 0.5915], ["Si", 0.3293, 0.1648, 0.5914], ["Si", 0.4975, 0.4984, 0.591], ["Si", 0.6633, 0.8302, 0.5903], ["Si", 0.4983, 0.9972, 0.5934], ["Si", 0.6631, 0.3331, 0.5904], ["Si", 0.8328, 0.6678, 0.5919], ["Si", 0.8338, 0.173, 0.5923], ["C", 0.1665, 0.6676, 0.5785], ["C", 0.3326, 0.9988, 0.5791], ["C", 0.1628, 0.1645, 0.5783], ["C", 0.3321, 0.5009, 0.5785], ["C", 0.4973, 0.8323, 0.5781], ["C", 0.4961, 0.3326, 0.578], ["C", 0.6649, 0.6641, 0.5781], ["C", 0.8307, 0.0011, 0.5793], ["C", 0.6633, 0.1652, 0.5788], ["C", 0.8315, 0.5007, 0.5776], ["C", 0.9993, 0.8348, 0.5793], ["C", 0.0008, 0.3355, 0.578], ["Si", 0.1669, 0.6671, 0.5374], ["Si", 0.3332, 0.9998, 0.5379], ["Si", 0.1655, 0.1657, 0.5377], ["Si", 0.3331, 0.5003, 0.5374], ["Si", 0.4993, 0.8334, 0.5374], ["Si", 0.4992, 0.3333, 0.5372], ["Si", 0.6664, 0.6659, 0.5373], ["Si", 0.8333, 0.0005, 0.538], ["Si", 0.6658, 0.1658, 0.5378], ["Si", 0.833, 0.5002, 0.5372], ["Si", 0.0001, 0.834, 0.538], ["Si", 0.0, 0.3334, 0.5374], ["C", 0.1667, 0.5, 0.5241], ["C", 0.3333, 0.8333, 0.5241], ["C", 0.1667, 1.0, 0.5241], ["C", 0.3333, 0.3333, 0.5241], ["C", 0.5, 0.6667, 0.5241], ["C", 0.5, 0.1667, 0.5241], ["C", 0.6667, 0.5, 0.5241], ["C", 0.8333, 0.8333, 0.5241], ["C", 0.6667, 1.0, 0.5241], ["C", 0.8333, 0.3333, 0.5241], ["C", 0.0, 0.6667, 0.5241], ["C", 0.0, 0.1667, 0.5241], ["Si", 0.1667, 0.5, 0.4832], ["Si", 0.3333, 0.8333, 0.4832], ["Si", 0.1667, 1.0, 0.4832], ["Si", 0.3333, 0.3333, 0.4832], ["Si", 0.5, 0.6667, 0.4832], ["Si", 0.5, 0.1667, 0.4832], ["Si", 0.6667, 0.5, 0.4832], ["Si", 0.8333, 0.8333, 0.4832], ["Si", 0.6667, 1.0, 0.4832], ["Si", 0.8333, 0.3333, 0.4832], ["Si", 0.0, 0.6667, 0.4832], ["Si", 0.0, 0.1667, 0.4832], ["C", 0.1667, 0.6667, 0.4696], ["C", 0.3333, 0.0, 0.4696], ["C", 0.1667, 0.1667, 0.4696], ["C", 0.3333, 0.5, 0.4696], ["C", 0.5, 0.8333, 0.4696], ["C", 0.5, 0.3333, 0.4696], ["C", 0.6667, 0.6667, 0.4696], ["C", 0.8333, 0.0, 0.4696], ["C", 0.6667, 0.1667, 0.4696], ["C", 0.8333, 0.5, 0.4696], ["C", 0.0, 0.8333, 0.4696], ["C", 0.0, 0.3333, 0.4696], ["Si", 0.1667, 0.6667, 0.4288], ["Si", 0.3333, 0.0, 0.4288], ["Si", 0.1667, 0.1667, 0.4288], ["Si", 0.3333, 0.5, 0.4288], ["Si", 0.5, 0.8333, 0.4288], ["Si", 0.5, 0.3333, 0.4288], ["Si", 0.6667, 0.6667, 0.4288], ["Si", 0.8333, 0.0, 0.4288], ["Si", 0.6667, 0.1667, 0.4288], ["Si", 0.8333, 0.5, 0.4288], ["Si", 0.0, 0.8333, 0.4288], ["Si", 0.0, 0.3333, 0.4288], ["C", 1.0, 0.5, 0.4153], ["C", 0.1667, 0.8333, 0.4153], ["C", 0.0, 0.0, 0.4153], ["C", 0.1667, 0.3333, 0.4153], ["C", 0.3333, 0.6667, 0.4153], ["C", 0.3333, 0.1667, 0.4153], ["C", 0.5, 0.5, 0.4153], ["C", 0.6667, 0.8333, 0.4153], ["C", 0.5, 1.0, 0.4153], ["C", 0.6667, 0.3333, 0.4153], ["C", 0.8333, 0.6667, 0.4153], ["C", 0.8333, 0.1667, 0.4153], ["Si", 1.0, 0.5, 0.3744], ["Si", 0.1667, 0.8333, 0.3744], ["Si", 0.0, 0.0, 0.3744], ["Si", 0.1667, 0.3333, 0.3744], ["Si", 0.3333, 0.6667, 0.3744], ["Si", 0.3333, 0.1667, 0.3744], ["Si", 0.5, 0.5, 0.3744], ["Si", 0.6667, 0.8333, 0.3744], ["Si", 0.5, 1.0, 0.3744], ["Si", 0.6667, 0.3333, 0.3744], ["Si", 0.8333, 0.6667, 0.3744], ["Si", 0.8333, 0.1667, 0.3744], ["C", 0.1667, 0.6667, 0.3608], ["C", 0.3333, 0.0, 0.3608], ["C", 0.1667, 0.1667, 0.3608], ["C", 0.3333, 0.5, 0.3608], ["C", 0.5, 0.8333, 0.3608], ["C", 0.5, 0.3333, 0.3608], ["C", 0.6667, 0.6667, 0.3608], ["C", 0.8333, 0.0, 0.3608], ["C", 0.6667, 0.1667, 0.3608], ["C", 0.8333, 0.5, 0.3608], ["C", 0.0, 0.8333, 0.3608], ["C", 0.0, 0.3333, 0.3608], ["H", 0.1667, 0.6667, 0.3377], ["H", 0.3333, 0.0, 0.3377], ["H", 0.1667, 0.1667, 0.3377], ["H", 0.3333, 0.5, 0.3377], ["H", 0.5, 0.8333, 0.3377], ["H", 0.5, 0.3333, 0.3377], ["H", 0.6667, 0.6667, 0.3377], ["H", 0.8333, 0.0, 0.3377], ["H", 0.6667, 0.1667, 0.3377], ["H", 0.8333, 0.5, 0.3377], ["H", 0.0, 0.8333, 0.3377], ["H", 0.0, 0.3333, 0.3377], ["Si", 0.0024, 0.5015, 0.9995], ["Si", 0.1701, 0.834, 0.0003], ["Si", 0.0094, 0.0068, 0.0005], ["Si", 0.1662, 0.3331, 0.9989], ["Si", 0.329, 0.6639, 0.0002], ["Si", 0.3357, 0.1635, 0.0015], ["Si", 0.4975, 0.4984, 0.0009], ["Si", 0.6642, 0.8308, 0.9981], ["Si", 0.4998, 0.0005, 0.9998], ["Si", 0.668, 0.3367, 0.0013], ["Si", 0.8368, 0.6709, 0.0004], ["Si", 0.8314, 0.1675, 0.9984], ["C", 0.1659, 0.6665, 0.014], ["C", 0.3344, 0.9974, 0.0145], ["C", 0.1719, 0.1715, 0.0143], ["C", 0.3322, 0.4996, 0.0133], ["C", 0.4992, 0.8324, 0.0124], ["C", 0.5011, 0.3343, 0.0141], ["C", 0.6664, 0.6668, 0.0131], ["C", 0.8336, 0.9999, 0.0116], ["C", 0.6664, 0.1678, 0.0131], ["C", 0.8356, 0.5025, 0.0133], ["C", 0.0034, 0.8358, 0.0132], ["C", 0.9989, 0.3324, 0.0126], ["Si", 0.1665, 0.6666, 0.0546], ["Si", 0.3334, 0.9991, 0.0549], ["Si", 0.1675, 0.1679, 0.0547], ["Si", 0.3329, 0.4997, 0.0544], ["Si", 0.4999, 0.8331, 0.054], ["Si", 0.5002, 0.3337, 0.0548], ["Si", 0.6666, 0.667, 0.0543], ["Si", 0.8331, 0.0, 0.0536], ["Si", 0.6667, 0.1668, 0.0543], ["Si", 0.8339, 0.5005, 0.0545], ["Si", 0.0006, 0.8337, 0.0544], ["Si", 0.9997, 0.3328, 0.0539], ["C", 0.1667, 0.5, 0.0679], ["C", 0.3333, 0.8333, 0.0679], ["C", 0.1667, 1.0, 0.0679], ["C", 0.3333, 0.3333, 0.0679], ["C", 0.5, 0.6667, 0.0679], ["C", 0.5, 0.1667, 0.0679], ["C", 0.6667, 0.5, 0.0679], ["C", 0.8333, 0.8333, 0.0679], ["C", 0.6667, 1.0, 0.0679], ["C", 0.8333, 0.3333, 0.0679], ["C", 0.0, 0.6667, 0.0679], ["C", 0.0, 0.1667, 0.0679], ["Si", 0.1667, 0.5, 0.1088], ["Si", 0.3333, 0.8333, 0.1088], ["Si", 0.1667, 1.0, 0.1088], ["Si", 0.3333, 0.3333, 0.1088], ["Si", 0.5, 0.6667, 0.1088], ["Si", 0.5, 0.1667, 0.1088], ["Si", 0.6667, 0.5, 0.1088], ["Si", 0.8333, 0.8333, 0.1088], ["Si", 0.6667, 1.0, 0.1088], ["Si", 0.8333, 0.3333, 0.1088], ["Si", 0.0, 0.6667, 0.1088], ["Si", 0.0, 0.1667, 0.1088], ["C", 0.1667, 0.6667, 0.1224], ["C", 0.3333, 0.0, 0.1224], ["C", 0.1667, 0.1667, 0.1224], ["C", 0.3333, 0.5, 0.1224], ["C", 0.5, 0.8333, 0.1224], ["C", 0.5, 0.3333, 0.1224], ["C", 0.6667, 0.6667, 0.1224], ["C", 0.8333, 0.0, 0.1224], ["C", 0.6667, 0.1667, 0.1224], ["C", 0.8333, 0.5, 0.1224], ["C", 0.0, 0.8333, 0.1224], ["C", 0.0, 0.3333, 0.1224], ["Si", 0.1667, 0.6667, 0.1632], ["Si", 0.3333, 0.0, 0.1632], ["Si", 0.1667, 0.1667, 0.1632], ["Si", 0.3333, 0.5, 0.1632], ["Si", 0.5, 0.8333, 0.1632], ["Si", 0.5, 0.3333, 0.1632], ["Si", 0.6667, 0.6667, 0.1632], ["Si", 0.8333, 0.0, 0.1632], ["Si", 0.6667, 0.1667, 0.1632], ["Si", 0.8333, 0.5, 0.1632], ["Si", 0.0, 0.8333, 0.1632], ["Si", 0.0, 0.3333, 0.1632], ["C", 1.0, 0.5, 0.1767], ["C", 0.1667, 0.8333, 0.1767], ["C", 0.0, 0.0, 0.1767], ["C", 0.1667, 0.3333, 0.1767], ["C", 0.3333, 0.6667, 0.1767], ["C", 0.3333, 0.1667, 0.1767], ["C", 0.5, 0.5, 0.1767], ["C", 0.6667, 0.8333, 0.1767], ["C", 0.5, 1.0, 0.1767], ["C", 0.6667, 0.3333, 0.1767], ["C", 0.8333, 0.6667, 0.1767], ["C", 0.8333, 0.1667, 0.1767], ["Si", 1.0, 0.5, 0.2176], ["Si", 0.1667, 0.8333, 0.2176], ["Si", 0.0, 0.0, 0.2176], ["Si", 0.1667, 0.3333, 0.2176], ["Si", 0.3333, 0.6667, 0.2176], ["Si", 0.3333, 0.1667, 0.2176], ["Si", 0.5, 0.5, 0.2176], ["Si", 0.6667, 0.8333, 0.2176], ["Si", 0.5, 1.0, 0.2176], ["Si", 0.6667, 0.3333, 0.2176], ["Si", 0.8333, 0.6667, 0.2176], ["Si", 0.8333, 0.1667, 0.2176], ["C", 0.1667, 0.6667, 0.2312], ["C", 0.3333, 0.0, 0.2312], ["C", 0.1667, 0.1667, 0.2312], ["C", 0.3333, 0.5, 0.2312], ["C", 0.5, 0.8333, 0.2312], ["C", 0.5, 0.3333, 0.2312], ["C", 0.6667, 0.6667, 0.2312], ["C", 0.8333, 0.0, 0.2312], ["C", 0.6667, 0.1667, 0.2312], ["C", 0.8333, 0.5, 0.2312], ["C", 0.0, 0.8333, 0.2312], ["C", 0.0, 0.3333, 0.2312], ["H", 0.1667, 0.6667, 0.2543], ["H", 0.3333, 0.0, 0.2543], ["H", 0.1667, 0.1667, 0.2543], ["H", 0.3333, 0.5, 0.2543], ["H", 0.5, 0.8333, 0.2543], ["H", 0.5, 0.3333, 0.2543], ["H", 0.6667, 0.6667, 0.2543], ["H", 0.8333, 0.0, 0.2543], ["H", 0.6667, 0.1667, 0.2543], ["H", 0.8333, 0.5, 0.2543], ["H", 0.0, 0.8333, 0.2543], ["H", 0.0, 0.3333, 0.2543], ["Nd", 0.9957, 0.3365, 0.9248], ["Nd", 0.6949, 0.8199, 0.8478], ["O", 0.6636, 0.3444, 0.6256], ["O", 0.0996, 0.3875, 0.7768], ["Nd", 0.1012, 0.014, 0.8706], ["O", 0.4831, 0.4961, 0.6281], ["O", 0.3349, 0.8131, 0.8097], ["O", 0.637, 0.0445, 0.6995], ["Ga", 0.3308, 0.972, 0.9361], ["Nd", 0.4282, 0.8107, 0.7213], ["Nd", 0.26, 0.2278, 0.9314], ["O", 0.6635, 0.5758, 0.9137], ["Nd", 0.0207, 0.1616, 0.8042], ["Ga", 0.6534, 0.4487, 0.827], ["Ga", 0.086, 0.6811, 0.7126], ["O", 0.0372, 0.0235, 0.966], ["O", 0.547, 0.7349, 0.6811], ["O", 0.7669, 0.646, 0.8309], ["Nd", 0.5423, 0.1741, 0.6673], ["O", 0.2177, 0.0754, 0.7959], ["O", 0.9188, 0.9102, 0.7713], ["O", 0.6536, 0.818, 0.9624], ["O", 0.0532, 0.5823, 0.9084], ["O", 0.1824, 0.9817, 0.9149], ["Ga", 0.9461, 0.4067, 0.7643], ["O", 0.6698, 0.3469, 0.9645], ["O", 0.3313, 0.805, 0.9177], ["O", 0.3196, 0.4458, 0.9005], ["O", 0.4327, 0.623, 0.8471], ["O", 0.5039, 0.0103, 0.9639], ["O", 0.8332, 0.6714, 0.9647], ["O", 0.9091, 0.5036, 0.7934], ["Ga", 0.9317, 0.4137, 0.8271], ["O", 0.9913, 0.5079, 0.6259], ["O", 0.1224, 0.5312, 0.8371], ["O", 0.8038, 0.4072, 0.6753], ["O", 0.844, 0.1949, 0.627], ["O", 0.4974, 0.4931, 0.9646], ["O", 0.0141, 0.5117, 0.9642], ["Ga", 0.1605, 0.6736, 0.9415], ["O", 0.8586, 0.8952, 0.6888], ["Nd", 0.3006, 0.0659, 0.7512], ["Ga", 0.2884, 0.288, 0.7062], ["Ga", 0.5049, 0.5167, 0.7473], ["O", 0.3289, 0.947, 0.6791], ["O", 0.2057, 0.6603, 0.6839], ["O", 0.6519, 0.5629, 0.7162], ["Nd", 0.7655, 0.0102, 0.659], ["O", 0.4943, 0.9826, 0.629], ["O", 0.3364, 0.672, 0.629], ["Nd", 0.5843, 0.1844, 0.8737], ["Nd", 0.8725, 0.6144, 0.8835], ["O", 0.7849, 0.4123, 0.8505], ["O", 0.626, 0.2976, 0.7201], ["Ga", 0.6457, 0.1789, 0.9434], ["O", 0.402, 0.6167, 0.7482], ["O", 0.0263, 0.1396, 0.9086], ["O", 0.3897, 0.2541, 0.678], ["Ga", 0.6983, 0.7422, 0.7041], ["Nd", 0.2825, 0.7734, 0.8604], ["Ga", 0.4962, 0.6606, 0.6455], ["Nd", 0.8727, 0.9106, 0.933], ["O", 0.3431, 0.0631, 0.8526], ["O", 0.3688, 0.3265, 0.7422], ["O", 0.8591, 0.8326, 0.8862], ["O", 0.9394, 0.9576, 0.8314], ["O", 0.1479, 0.0934, 0.7141], ["O", 0.8325, 0.6639, 0.6275], ["Nd", 0.4605, 0.6541, 0.9292], ["O", 0.823, 0.2088, 0.7542], ["O", 0.8497, 0.2154, 0.8211], ["O", 0.184, 0.832, 0.9643], ["O", 0.2768, 0.4105, 0.6794], ["O", 0.6495, 0.8099, 0.6255], ["O", 0.1739, 0.334, 0.6266], ["Ga", 0.7162, 0.7936, 0.7729], ["O", 0.8146, 0.1715, 0.9627], ["O", 0.2406, 0.2804, 0.8376], ["O", 0.9884, 0.9982, 0.6291], ["Ga", 0.3532, 0.1939, 0.8248], ["O", 0.1652, 0.3338, 0.9636], ["Nd", 0.9212, 0.0671, 0.7289], ["O", 0.7631, 0.2525, 0.9107], ["Ga", 0.6605, 0.1575, 0.7324], ["O", 0.9438, 0.6908, 0.6924], ["O", 0.5009, 0.0241, 0.754], ["O", 0.6488, 0.8701, 0.8], ["Ga", 0.7792, 0.4843, 0.71], ["O", 0.6816, 0.843, 0.7357], ["Ga", 0.8273, 0.5042, 0.6423], ["Nd", 0.0581, 0.4039, 0.6658], ["O", 0.33, 0.1721, 0.6266], ["O", 0.3455, 0.1496, 0.967], ["Ga", 0.3724, 0.4409, 0.8623], ["O", 0.9481, 0.5032, 0.73], ["O", 0.9511, 0.1908, 0.6878], ["O", 0.0673, 0.7822, 0.8531], ["O", 0.5602, 0.9601, 0.8552], ["Ga", 0.3254, 0.3239, 0.6472], ["Nd", 0.9918, 0.7786, 0.8057], ["Ga", 0.6712, 0.5124, 0.9489], ["O", 0.3117, 0.651, 0.9646], ["Ga", 0.2958, 0.806, 0.6525], ["O", 0.6245, 0.5957, 0.7782], ["Nd", 0.3079, 0.5926, 0.7991], ["Nd", 0.5684, 0.0311, 0.8057], ["O", 0.5124, 0.3863, 0.857], ["Nd", 0.079, 0.9267, 0.6687], ["O", 0.4818, 0.1415, 0.919], ["O", 0.1667, 0.8263, 0.6281], ["O", 0.5387, 0.2715, 0.8077], ["O", 0.2058, 0.814, 0.7387]]}, "structure_after_r2scan": {"lattice_angstrom": [[9.228, 5.328, 0.0], [-9.228, 5.328, 0.0], [0.0, 0.0, 46.293]], "sites_fractional": [["Si", 0.0004, 0.5016, 0.591], ["Si", 0.1668, 0.8334, 0.5928], ["Si", 0.9977, 0.0015, 0.594], ["Si", 0.1674, 0.3336, 0.5921], ["Si", 0.3348, 0.6689, 0.5916], ["Si", 0.3299, 0.1658, 0.5926], ["Si", 0.4998, 0.5009, 0.5909], ["Si", 0.6665, 0.8337, 0.5903], ["Si", 0.4996, 0.9985, 0.5934], ["Si", 0.6655, 0.3344, 0.5913], ["Si", 0.8337, 0.6681, 0.5924], ["Si", 0.8343, 0.1729, 0.5927], ["C", 0.1684, 0.6682, 0.5787], ["C", 0.3335, 0.0005, 0.5795], ["C", 0.1647, 0.1662, 0.5788], ["C", 0.3337, 0.502, 0.5785], ["C", 0.4994, 0.834, 0.5781], ["C", 0.4976, 0.3333, 0.5787], ["C", 0.6669, 0.6665, 0.5782], ["C", 0.8329, 0.0029, 0.5791], ["C", 0.6645, 0.1666, 0.579], ["C", 0.8332, 0.5012, 0.578], ["C", 0.0005, 0.8352, 0.5796], ["C", 0.0022, 0.3358, 0.5785], ["Si", 0.1672, 0.6671, 0.5377], ["Si", 0.3334, 0.0002, 0.5382], ["Si", 0.1659, 0.166, 0.538], ["Si", 0.3332, 0.5005, 0.5375], ["Si", 0.4996, 0.8337, 0.5375], ["Si", 0.4993, 0.3331, 0.5377], ["Si", 0.6668, 0.6662, 0.5374], ["Si", 0.8336, 0.0009, 0.538], ["Si", 0.6659, 0.1661, 0.538], ["Si", 0.8333, 0.5002, 0.5375], ["Si", 0.0003, 0.8339, 0.5383], ["Si", 0.0004, 0.3334, 0.5377], ["C", 0.1667, 0.5, 0.5241], ["C", 0.3333, 0.8333, 0.5241], ["C", 0.1667, 1.0, 0.5241], ["C", 0.3333, 0.3333, 0.5241], ["C", 0.5, 0.6667, 0.5241], ["C", 0.5, 0.1667, 0.5241], ["C", 0.6667, 0.5, 0.5241], ["C", 0.8333, 0.8333, 0.5241], ["C", 0.6667, 1.0, 0.5241], ["C", 0.8333, 0.3333, 0.5241], ["C", 0.0, 0.6667, 0.5241], ["C", 0.0, 0.1667, 0.5241], ["Si", 0.1667, 0.5, 0.4832], ["Si", 0.3333, 0.8333, 0.4832], ["Si", 0.1667, 1.0, 0.4832], ["Si", 0.3333, 0.3333, 0.4832], ["Si", 0.5, 0.6667, 0.4832], ["Si", 0.5, 0.1667, 0.4832], ["Si", 0.6667, 0.5, 0.4832], ["Si", 0.8333, 0.8333, 0.4832], ["Si", 0.6667, 1.0, 0.4832], ["Si", 0.8333, 0.3333, 0.4832], ["Si", 0.0, 0.6667, 0.4832], ["Si", 0.0, 0.1667, 0.4832], ["C", 0.1667, 0.6667, 0.4696], ["C", 0.3333, 0.0, 0.4696], ["C", 0.1667, 0.1667, 0.4696], ["C", 0.3333, 0.5, 0.4696], ["C", 0.5, 0.8333, 0.4696], ["C", 0.5, 0.3333, 0.4696], ["C", 0.6667, 0.6667, 0.4696], ["C", 0.8333, 0.0, 0.4696], ["C", 0.6667, 0.1667, 0.4696], ["C", 0.8333, 0.5, 0.4696], ["C", 0.0, 0.8333, 0.4696], ["C", 0.0, 0.3333, 0.4696], ["Si", 0.1667, 0.6667, 0.4288], ["Si", 0.3333, 0.0, 0.4288], ["Si", 0.1667, 0.1667, 0.4288], ["Si", 0.3333, 0.5, 0.4288], ["Si", 0.5, 0.8333, 0.4288], ["Si", 0.5, 0.3333, 0.4288], ["Si", 0.6667, 0.6667, 0.4288], ["Si", 0.8333, 0.0, 0.4288], ["Si", 0.6667, 0.1667, 0.4288], ["Si", 0.8333, 0.5, 0.4288], ["Si", 0.0, 0.8333, 0.4288], ["Si", 0.0, 0.3333, 0.4288], ["C", 1.0, 0.5, 0.4153], ["C", 0.1667, 0.8333, 0.4153], ["C", 0.0, 0.0, 0.4153], ["C", 0.1667, 0.3333, 0.4153], ["C", 0.3333, 0.6667, 0.4153], ["C", 0.3333, 0.1667, 0.4153], ["C", 0.5, 0.5, 0.4153], ["C", 0.6667, 0.8333, 0.4153], ["C", 0.5, 1.0, 0.4153], ["C", 0.6667, 0.3333, 0.4153], ["C", 0.8333, 0.6667, 0.4153], ["C", 0.8333, 0.1667, 0.4153], ["Si", 1.0, 0.5, 0.3744], ["Si", 0.1667, 0.8333, 0.3744], ["Si", 0.0, 0.0, 0.3744], ["Si", 0.1667, 0.3333, 0.3744], ["Si", 0.3333, 0.6667, 0.3744], ["Si", 0.3333, 0.1667, 0.3744], ["Si", 0.5, 0.5, 0.3744], ["Si", 0.6667, 0.8333, 0.3744], ["Si", 0.5, 1.0, 0.3744], ["Si", 0.6667, 0.3333, 0.3744], ["Si", 0.8333, 0.6667, 0.3744], ["Si", 0.8333, 0.1667, 0.3744], ["C", 0.1667, 0.6667, 0.3608], ["C", 0.3333, 0.0, 0.3608], ["C", 0.1667, 0.1667, 0.3608], ["C", 0.3333, 0.5, 0.3608], ["C", 0.5, 0.8333, 0.3608], ["C", 0.5, 0.3333, 0.3608], ["C", 0.6667, 0.6667, 0.3608], ["C", 0.8333, 0.0, 0.3608], ["C", 0.6667, 0.1667, 0.3608], ["C", 0.8333, 0.5, 0.3608], ["C", 0.0, 0.8333, 0.3608], ["C", 0.0, 0.3333, 0.3608], ["H", 0.1667, 0.6667, 0.3377], ["H", 0.3333, 0.0, 0.3377], ["H", 0.1667, 0.1667, 0.3377], ["H", 0.3333, 0.5, 0.3377], ["H", 0.5, 0.8333, 0.3377], ["H", 0.5, 0.3333, 0.3377], ["H", 0.6667, 0.6667, 0.3377], ["H", 0.8333, 0.0, 0.3377], ["H", 0.6667, 0.1667, 0.3377], ["H", 0.8333, 0.5, 0.3377], ["H", 0.0, 0.8333, 0.3377], ["H", 0.0, 0.3333, 0.3377], ["Si", 0.0015, 0.4984, 0.9996], ["Si", 0.1691, 0.831, 0.9999], ["Si", 0.0067, 0.0047, 0.0001], ["Si", 0.1644, 0.3305, 0.9987], ["Si", 0.329, 0.6619, 0.9999], ["Si", 0.3339, 0.1617, 0.0009], ["Si", 0.4972, 0.4969, 0.001], ["Si", 0.6652, 0.8297, 0.9974], ["Si", 0.4979, 0.9976, 0.9998], ["Si", 0.6661, 0.3338, 0.0014], ["Si", 0.8363, 0.6683, 0.0009], ["Si", 0.8295, 0.166, 0.9987], ["C", 0.1656, 0.6645, 0.0138], ["C", 0.3328, 0.9955, 0.0142], ["C", 0.17, 0.169, 0.0141], ["C", 0.3313, 0.4975, 0.0132], ["C", 0.4992, 0.8304, 0.0121], ["C", 0.4997, 0.3323, 0.014], ["C", 0.6662, 0.6655, 0.0132], ["C", 0.8323, 0.9986, 0.0116], ["C", 0.6643, 0.1655, 0.0133], ["C", 0.8346, 0.4997, 0.0134], ["C", 0.0029, 0.8343, 0.0131], ["C", 0.998, 0.3304, 0.0128], ["Si", 0.1665, 0.6663, 0.0544], ["Si", 0.3329, 0.9987, 0.0545], ["Si", 0.1672, 0.1675, 0.0544], ["Si", 0.3326, 0.4992, 0.0542], ["Si", 0.4999, 0.8326, 0.0537], ["Si", 0.4998, 0.3332, 0.0547], ["Si", 0.6665, 0.6669, 0.0541], ["Si", 0.8328, 0.9996, 0.0534], ["Si", 0.6662, 0.1664, 0.0543], ["Si", 0.8337, 0.4999, 0.0544], ["Si", 0.0008, 0.8336, 0.0542], ["Si", 0.9996, 0.3324, 0.0539], ["C", 0.1667, 0.5, 0.0679], ["C", 0.3333, 0.8333, 0.0679], ["C", 0.1667, 1.0, 0.0679], ["C", 0.3333, 0.3333, 0.0679], ["C", 0.5, 0.6667, 0.0679], ["C", 0.5, 0.1667, 0.0679], ["C", 0.6667, 0.5, 0.0679], ["C", 0.8333, 0.8333, 0.0679], ["C", 0.6667, 1.0, 0.0679], ["C", 0.8333, 0.3333, 0.0679], ["C", 0.0, 0.6667, 0.0679], ["C", 0.0, 0.1667, 0.0679], ["Si", 0.1667, 0.5, 0.1088], ["Si", 0.3333, 0.8333, 0.1088], ["Si", 0.1667, 1.0, 0.1088], ["Si", 0.3333, 0.3333, 0.1088], ["Si", 0.5, 0.6667, 0.1088], ["Si", 0.5, 0.1667, 0.1088], ["Si", 0.6667, 0.5, 0.1088], ["Si", 0.8333, 0.8333, 0.1088], ["Si", 0.6667, 1.0, 0.1088], ["Si", 0.8333, 0.3333, 0.1088], ["Si", 0.0, 0.6667, 0.1088], ["Si", 0.0, 0.1667, 0.1088], ["C", 0.1667, 0.6667, 0.1224], ["C", 0.3333, 0.0, 0.1224], ["C", 0.1667, 0.1667, 0.1224], ["C", 0.3333, 0.5, 0.1224], ["C", 0.5, 0.8333, 0.1224], ["C", 0.5, 0.3333, 0.1224], ["C", 0.6667, 0.6667, 0.1224], ["C", 0.8333, 0.0, 0.1224], ["C", 0.6667, 0.1667, 0.1224], ["C", 0.8333, 0.5, 0.1224], ["C", 0.0, 0.8333, 0.1224], ["C", 0.0, 0.3333, 0.1224], ["Si", 0.1667, 0.6667, 0.1632], ["Si", 0.3333, 0.0, 0.1632], ["Si", 0.1667, 0.1667, 0.1632], ["Si", 0.3333, 0.5, 0.1632], ["Si", 0.5, 0.8333, 0.1632], ["Si", 0.5, 0.3333, 0.1632], ["Si", 0.6667, 0.6667, 0.1632], ["Si", 0.8333, 0.0, 0.1632], ["Si", 0.6667, 0.1667, 0.1632], ["Si", 0.8333, 0.5, 0.1632], ["Si", 0.0, 0.8333, 0.1632], ["Si", 0.0, 0.3333, 0.1632], ["C", 1.0, 0.5, 0.1767], ["C", 0.1667, 0.8333, 0.1767], ["C", 0.0, 0.0, 0.1767], ["C", 0.1667, 0.3333, 0.1767], ["C", 0.3333, 0.6667, 0.1767], ["C", 0.3333, 0.1667, 0.1767], ["C", 0.5, 0.5, 0.1767], ["C", 0.6667, 0.8333, 0.1767], ["C", 0.5, 1.0, 0.1767], ["C", 0.6667, 0.3333, 0.1767], ["C", 0.8333, 0.6667, 0.1767], ["C", 0.8333, 0.1667, 0.1767], ["Si", 1.0, 0.5, 0.2176], ["Si", 0.1667, 0.8333, 0.2176], ["Si", 0.0, 0.0, 0.2176], ["Si", 0.1667, 0.3333, 0.2176], ["Si", 0.3333, 0.6667, 0.2176], ["Si", 0.3333, 0.1667, 0.2176], ["Si", 0.5, 0.5, 0.2176], ["Si", 0.6667, 0.8333, 0.2176], ["Si", 0.5, 1.0, 0.2176], ["Si", 0.6667, 0.3333, 0.2176], ["Si", 0.8333, 0.6667, 0.2176], ["Si", 0.8333, 0.1667, 0.2176], ["C", 0.1667, 0.6667, 0.2312], ["C", 0.3333, 0.0, 0.2312], ["C", 0.1667, 0.1667, 0.2312], ["C", 0.3333, 0.5, 0.2312], ["C", 0.5, 0.8333, 0.2312], ["C", 0.5, 0.3333, 0.2312], ["C", 0.6667, 0.6667, 0.2312], ["C", 0.8333, 0.0, 0.2312], ["C", 0.6667, 0.1667, 0.2312], ["C", 0.8333, 0.5, 0.2312], ["C", 0.0, 0.8333, 0.2312], ["C", 0.0, 0.3333, 0.2312], ["H", 0.1667, 0.6667, 0.2543], ["H", 0.3333, 0.0, 0.2543], ["H", 0.1667, 0.1667, 0.2543], ["H", 0.3333, 0.5, 0.2543], ["H", 0.5, 0.8333, 0.2543], ["H", 0.5, 0.3333, 0.2543], ["H", 0.6667, 0.6667, 0.2543], ["H", 0.8333, 0.0, 0.2543], ["H", 0.6667, 0.1667, 0.2543], ["H", 0.8333, 0.5, 0.2543], ["H", 0.0, 0.8333, 0.2543], ["H", 0.0, 0.3333, 0.2543], ["Nd", 0.9795, 0.3182, 0.9267], ["Nd", 0.6901, 0.8013, 0.8475], ["O", 0.6698, 0.3455, 0.6266], ["O", 0.1214, 0.3851, 0.7768], ["Nd", 0.0883, 0.9921, 0.8698], ["O", 0.4904, 0.5034, 0.6278], ["O", 0.3541, 0.8056, 0.8105], ["O", 0.6387, 0.038, 0.6963], ["Ga", 0.3191, 0.9566, 0.9342], ["Nd", 0.454, 0.8065, 0.7212], ["Nd", 0.2356, 0.207, 0.932], ["O", 0.6792, 0.59, 0.9151], ["Nd", 0.0367, 0.1492, 0.8036], ["Ga", 0.6542, 0.4153, 0.8318], ["Ga", 0.1147, 0.6958, 0.7109], ["O", 0.029, 0.0202, 0.9656], ["O", 0.5709, 0.7347, 0.6812], ["O", 0.753, 0.6129, 0.8341], ["Nd", 0.5587, 0.1759, 0.6662], ["O", 0.2376, 0.0694, 0.7925], ["O", 0.943, 0.9484, 0.7703], ["O", 0.6605, 0.8159, 0.9614], ["O", 0.0372, 0.562, 0.9089], ["O", 0.1631, 0.9634, 0.9154], ["Ga", 0.9692, 0.4054, 0.7631], ["O", 0.6661, 0.342, 0.9645], ["O", 0.3204, 0.7894, 0.9159], ["O", 0.3324, 0.4291, 0.9017], ["O", 0.4463, 0.5862, 0.844], ["O", 0.4992, 0.0038, 0.964], ["O", 0.8344, 0.6674, 0.9651], ["O", 0.9195, 0.4909, 0.793], ["Ga", 0.9441, 0.4002, 0.8264], ["O", 0.9969, 0.5076, 0.6265], ["O", 0.1348, 0.5245, 0.8364], ["O", 0.8227, 0.413, 0.676], ["O", 0.8399, 0.1903, 0.6276], ["O", 0.4992, 0.4936, 0.9647], ["O", 0.0129, 0.5034, 0.9643], ["Ga", 0.1551, 0.6601, 0.9408], ["O", 0.8908, 0.9099, 0.6888], ["Nd", 0.3333, 0.0663, 0.7492], ["Ga", 0.3382, 0.3082, 0.707], ["Ga", 0.5571, 0.5324, 0.749], ["O", 0.3379, 0.9626, 0.6779], ["O", 0.241, 0.6711, 0.6839], ["O", 0.6899, 0.5739, 0.7157], ["Nd", 0.7876, 0.0131, 0.6592], ["O", 0.4951, 0.9846, 0.6291], ["O", 0.3459, 0.6767, 0.629], ["Nd", 0.582, 0.1599, 0.8745], ["Nd", 0.8664, 0.598, 0.8825], ["O", 0.7962, 0.3898, 0.8518], ["O", 0.6418, 0.2872, 0.7214], ["Ga", 0.6343, 0.1699, 0.9436], ["O", 0.4531, 0.6308, 0.7524], ["O", 0.0127, 0.1238, 0.9087], ["O", 0.449, 0.3015, 0.6772], ["Ga", 0.7308, 0.7514, 0.7026], ["Nd", 0.2719, 0.7678, 0.858], ["Ga", 0.5085, 0.6697, 0.6452], ["Nd", 0.8734, 0.8801, 0.9326], ["O", 0.3306, 0.0253, 0.8541], ["O", 0.4164, 0.3428, 0.7435], ["O", 0.8549, 0.82, 0.8845], ["O", 0.9346, 0.9349, 0.8295], ["O", 0.1928, 0.1123, 0.7135], ["O", 0.8308, 0.6615, 0.6279], ["Nd", 0.4601, 0.6406, 0.9301], ["O", 0.8559, 0.2108, 0.75], ["O", 0.8647, 0.2035, 0.8187], ["O", 0.1822, 0.8229, 0.9638], ["O", 0.2808, 0.4025, 0.681], ["O", 0.6578, 0.8209, 0.6256], ["O", 0.1824, 0.3412, 0.6275], ["Ga", 0.7415, 0.8218, 0.7697], ["O", 0.8106, 0.1728, 0.9634], ["O", 0.2435, 0.2434, 0.8406], ["O", 0.9895, 0.0006, 0.6291], ["Ga", 0.348, 0.1529, 0.825], ["O", 0.1598, 0.3283, 0.9632], ["Nd", 0.9648, 0.0835, 0.7261], ["O", 0.7518, 0.2398, 0.9113], ["Ga", 0.6841, 0.1465, 0.7305], ["O", 0.9927, 0.7202, 0.688], ["O", 0.5296, 0.0184, 0.7541], ["O", 0.6553, 0.8547, 0.8002], ["Ga", 0.7919, 0.4705, 0.7116], ["O", 0.7112, 0.8631, 0.7324], ["Ga", 0.8359, 0.5083, 0.643], ["Nd", 0.0763, 0.4139, 0.6651], ["O", 0.3271, 0.1711, 0.6283], ["O", 0.3418, 0.1496, 0.9665], ["Ga", 0.3819, 0.4133, 0.8638], ["O", 0.9717, 0.5169, 0.73], ["O", 0.9587, 0.2021, 0.6868], ["O", 0.0536, 0.7605, 0.8513], ["O", 0.573, 0.9486, 0.8557], ["Ga", 0.3416, 0.3342, 0.6481], ["Nd", 0.9507, 0.7443, 0.8046], ["Ga", 0.6712, 0.5085, 0.9492], ["O", 0.3137, 0.6473, 0.9642], ["Ga", 0.3126, 0.8192, 0.652], ["O", 0.711, 0.635, 0.7744], ["Nd", 0.3233, 0.5868, 0.8002], ["Nd", 0.5818, 0.0168, 0.8058], ["O", 0.5238, 0.3581, 0.8629], ["Nd", 0.1064, 0.9442, 0.6664], ["O", 0.4706, 0.1245, 0.9181], ["O", 0.1724, 0.8278, 0.6284], ["O", 0.544, 0.2384, 0.8128], ["O", 0.2417, 0.8198, 0.7375]]}, "definitions": "The barrier for holes is the channel's valence edge less the insulator's, and that for electrons is the insulator's conduction edge less the channel's. By our own rule, the glass's valence edge passes over one filled level for every 20 anions, which in oxides usually puts it 0.2 to 0.7 eV under the highest, and with nitrogen can put it further. Its conduction edge passes over up to as many empty levels that are spread over fewer than ten atoms.", "run_times": ["r²SCAN and HSE06 on the channel's crystal in our DFT code (8 atoms): 8 s on 16 vCPUs (Intel Xeon).", "melt, quench and vibrations of the glass with PET-MAD, 6 runs (105 atoms): 993 to 2,172 s each on 4 vCPUs (AMD EPYC, Intel Xeon).", "r²SCAN relaxation of the glass in our DFT code, 6 runs (105 atoms): 308 to 794 s each on 16 vCPUs (AMD EPYC, Intel Xeon).", "levels of the glass in our DFT code, once with HSE06 and twice with dielectric-dependent PBE0, 6 runs (105 atoms): 303 to 572 s each on 16 vCPUs (AMD EPYC, Intel Xeon).", "melt and quench of the insulator on the channel with PET-MAD, 10 runs (280 atoms): 1,232 to 1,582 s each on 16 vCPUs (AMD EPYC).", "r²SCAN relaxation of the stack in our DFT code, 10 runs (376 atoms): 237 to 1,007 s each on 16 vCPUs (Intel Xeon)."]}